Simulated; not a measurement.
{"formula": "Li2Sr5Cl12", "space_group": "C2/m", "property": "spin–orbit splittings at the band edges", "method": {"name": "r²SCAN with spin–orbit coupling", "program": "dft", "known_error": "In our tests on 11 semiconductors with no atom heavier than tellurium, r²SCAN's split-off energies were typically 5% under the measured ones (in Carrier and Wei, arXiv:cond-mat/0403409), while its gaps are usually too narrow, and its spin splittings have had only one test against measurement (Sakano et al., arXiv:1205.3005)."}, "notes": ["The bands, and so the gap, were made self-consistent with spin–orbit coupling, with no atom moved.", "The crystal has an inversion, which with time reversal keeps every level twofold, so no band's spins are split.", "Coordinates of k are in the reciprocal axes of the conventional cell.", "The remaining notes are on the crystal's structure and ground state.", "The gap of a halide in r²SCAN+rVV10 is typically 25 to 35% too narrow, by our tests."], "values": {"r²SCAN_gap_without_the_coupling_eV": 5.54, "r²SCAN_gap_with_the_coupling_eV": 5.53, "valence_top_at": "zone-boundary point k = (1, 0, −0.5)", "conduction_bottom_at": "Γ", "valence_spin_splitting_meV": 0, "valence_spin_splitting_coefficient_α_eV_Å": 0, "conduction_spin_splitting_meV": 0, "conduction_spin_splitting_coefficient_α_eV_Å": 0}, "structure": {"cell": {"a": 15.924, "b": 7.329, "c": 9.149, "beta": 106.76}, "sites": [["Li", "4g", 0, 0.226, 0], ["Sr", "2c", 0, 0, 0.5], ["Sr", "4i", 0.313, 0, 0.6583], ["Sr", "4i", 0.3155, 0, 0.1534], ["Cl", "4i", 0.0047, 0, 0.8068], ["Cl", "4i", 0.4992, 0, 0.7954], ["Cl", "8j", 0.1539, 0.2492, 0.5728], ["Cl", "8j", 0.1674, 0.2528, 0.0892]], "relaxed_in": "r²SCAN+rVV10", "starting_structure": "a calculated one from the Alexandria database"}, "ground_state": {"method": "r²SCAN+rVV10", "program": "dft", "energy_above_hull_meV_per_atom": 51, "magnetic_order": "none"}, "notes_on_the_results": {"notes": ["Without the coupling, neither edge is a threefold level that lies clear of the other bands, so no split-off energy is given."]}, "run_times": {"this_property": ["r²SCAN single point (19 atoms, 30 k-points): 28 s on 4 vCPUs (Intel Xeon).", "r²SCAN single point (19 atoms, 96 k-points): 14 s on 16 vCPUs (Intel Xeon).", "r²SCAN single point with band energies, 2 runs (19 atoms, 30 k-points): 13 s (bands at 36 k-points) and 15 s (bands at 66 k-points) on 16 vCPUs.", "r²SCAN+SOC single point with band energies (19 atoms, 30 k-points, with a search for the band edges over many further k-points): 35 s on 16 vCPUs (Intel Xeon).", "Together these used 22 vCPU-minutes."]}}